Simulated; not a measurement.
{"formula": "RbAmPS4", "space_group": "P2_1/m", "property": "refractive index and optical absorption", "method": {"name": "r²SCAN+rVV10 by independent particles, moved to HSE06's gap, without excitons, local fields, phonons or spin–orbit coupling", "program": "dft", "known_error": "In our test on PbTe, whose gap spin–orbit coupling nearly closes, this method falsely made it a solar cell of 28% efficiency."}, "notes": ["Spin–orbit coupling, which is left out, may change the gap and this spectrum.", "The onsets share the error of HSE06's gap. We have no test on such magnets, and in our tests on four magnetic dioxides of actinides HSE06 missed the measured gap by 0.3 eV on average.", "Coordinates of k are in the reciprocal axes of the conventional cell.", "The remaining notes are on the crystal's structure and ground state.", "Nearly all the compounds of Am from which the hull is built are copies of like elements' compounds, so a missing competing phase is likelier than usual.", "A partly filled 5f shell has several states in r²SCAN, and a calculation can end in one that is up to 0.1 eV per atom above the lowest, with another gap and another ranking of the magnetic orders. In our tests against measurement, r²SCAN bound trivalent americium too weakly, by about 0.8 eV for each Am atom, and tetravalent by 0.4. So it can make americium divalent where it really isn't.", "The ground state's moments on americium are the spins alone, without the orbital moments that spin–orbit coupling brings. In trivalent americium, the usual kind, the orbital moment cancels the spin, so americium may really have no moment.", "r²SCAN puts the filled 5f levels of americium too high and the empty ones too low, so the real gap may be much wider than r²SCAN's.", "The ground state's two gaps alone don't show whether spin–orbit coupling has inverted the bands.", "With spin–orbit coupling a gap in r²SCAN+rVV10 is usually too narrow, unless the bands are inverted, so it needn't be nearer the real one than the gap without.", "r²SCAN+rVV10 can choose the wrong magnetic order, or give one to a crystal that really has none."], "caution": "Some of these results are doubtful; see the notes after them.", "values": {"refractive_index_at_long_wavelengths": 2.3, "electronic_permittivity": 5.3, "refractive_index_at_589_nm": 2.62, "refractive_index_at_589_nm_by_polarisation": {"at 31° from c": 2.39, "along b": 2.62, "at 11° from a": 2.82}, "birefringence_at_long_wavelengths": 0.157, "birefringence_at_589_nm": 0.428, "abbe_number": null, "onset_of_direct_absorption_at_1_per_μm_eV": 1.65, "onset_above_band_gap_eV": 0.24, "onset_of_direct_absorption_at_10_per_μm_eV": 2.2, "direct_absorption_at_589_nm_per_μm": 5.3, "efficiency_of_an_ideal_solar_cell_0.5_μm_thick_by_direct_absorption_percent": 24.6}, "structure": {"cell": {"a": 6.27, "b": 6.628, "c": 9.086, "beta": 109.36}, "sites": [["Rb", "2e", 0.1914, 0.25, 0.4182], ["Am", "2e", 0.2889, 0.25, 0.965], ["P", "2e", 0.6873, 0.25, 0.8036], ["S", "2e", 0.861, 0.25, 0.0397], ["S", "2e", 0.9003, 0.25, 0.677], ["S", "4f", 0.5182, 0.5012, 0.2411]], "relaxed_in": "r²SCAN+rVV10", "starting_structure": "a guess, made by putting other elements into another crystal's structure, with its cell estimated from like compounds, by learned potentials and a fit to DFT's volumes"}, "ground_state": {"method": "r²SCAN+rVV10", "program": "dft", "energy_above_hull_meV_per_atom": 29, "magnetic_order": "ferromagnetic", "kind_of_order_is_decided_in_this_method": false}, "notes_on_the_results": {"notes": ["Spin–orbit coupling takes much of r²SCAN+rVV10's gap, so this spectrum, which lacks it, may be far from the real one.", "Every transition is moved up by 1.01 eV, which makes the least direct gap 1.44 eV, as in HSE06. The band gap in HSE06 is 1.41 eV, and without phonons nothing is absorbed between the two.", "The transition across r²SCAN+rVV10's least direct gap, at the zone-boundary point k = (0.5, 0, 0), is forbidden or nearly so: its Kane energy 2|p|²/m is under 0.01 eV. No transition at that point up to 3.0 eV higher has a mean Kane energy of 1 eV.", "Some polarisation reaches 1 per μm at 1.63 eV, and at 1.85 eV all of them do, a spread of 0.22 eV. The first polarisation lies along b and the last nearly perpendicular to the ab plane, 90° apart.", "Up to 8 eV, the mean ε₂, smoothed by 0.1 eV, has peaks of 2.5 at 2.3 eV and 1.5 at 3.7 eV.", "Light of 589 nm lies above the direct gap, so the index there is the real part of a complex one, which we haven't tested and which can change fast with the wavelength. The mean index doesn't rise from 656 nm to 486, where it is 2.56 and 2.22, so it has no Abbe number.", "Sunlight (AM1.5G) offers 32.6 mA/cm² above the band gap of 1.41 eV, of which a film 500 nm thick on a mirror, with no reflection at its front, absorbs 24.2. With only the radiative loss of a perfect absorber with that gap, a film's efficiency would be 24.6%. That is as uncertain as the absorption near the edge.", "The shift exceeds the gap that it corrects, so the strength of the absorption near the edge is uncertain. Where that absorption is strong, the index is uncertain too, even at long wavelengths. In a magnet one shift for all transitions is crude, and those within an ion's own shell, which colour many such crystals, are missing. Local fields, which are strong in a molecule or a molecular ion, would lower the index most along its bonds, and can halve the birefringence. With Am, spin–orbit coupling could lower the edge by anything from almost nothing to about 1.2 eV, and no value from this spectrum is corrected for that. If p, d or f levels of Am form a band edge, spin–orbit coupling mixes them, which can brighten a weak or forbidden transition, though not one that parity forbids, and can shrink the spread between polarisations. r²SCAN+rVV10 misplaces the f levels of Am, so the transitions from or to them are unreliable.", "The remaining notes are on the crystal's structure and ground state.", "The magnetic order is undecided, since the lowest states are too close to rank with confidence."]}, "run_times": {"this_property": ["HSE06 single point with band energies (14 atoms, 24 k-points, bands at 4 k-points, spin-polarised): 4.4 min on 16 vCPUs (Intel Xeon).", "PBEsol+U single point (14 atoms, 12 k-points, spin-polarised): 21 s on 4 vCPUs (Intel Xeon).", "HSE06 single point (14 atoms, 24 k-points, spin-polarised): 4.6 min on 16 vCPUs (Intel Xeon).", "r²SCAN+rVV10 single point with independent-particle optics, 2 runs (14 atoms, 120 k-points, spin-polarised): 79 s (1 k-point for the optics, 42 empty bands) and 10 min (89 empty bands, k·p interpolation between the k-points) on 16 vCPUs (Intel Xeon).", "Together these used 5.5 vCPU-hours."]}}